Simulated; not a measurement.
{"formula": "La3Ni", "space_group": "Pnma", "property": "relaxed structure and ground state", "method": {"name": "HSEsol", "program": "dft", "in_general": "The crystal is relaxed with density functional theory in a plane-wave PAW code, using HSEsol, a hybrid of PBEsol with a quarter of exact exchange at short range, with spin. DFT starts from a learned potential's guess (PET-MAD or PET-OMat) where that lies near the starting structure, and from the starting structure too where the guess goes far. A few collinear magnetic orders are tried wherever a moment survives, and the relaxation keeps the starting symmetry unless such an order lowers it. All this is at 0 K, for perfectly ordered crystals, without zero-point energy, spin–orbit coupling, a Hubbard U or long-range dispersion forces. Here r²SCAN relaxes each crystal first and searches its magnetic orders. HSEsol then relaxes it again on a coarser k-mesh, and its energy is corrected to the usual mesh by the change that r²SCAN shows between the two. In HSE06, where we tested it, that leaves an error of about 2 meV per atom in an insulator, and up to 20 in a metal. Where both functionals give a crystal no moments and a gap of over 0.15 eV, and r²SCAN shows that the coarser mesh displaces its structure, that is corrected in the same way.", "caveats": ["Elemental Ni's magnetic order and energy are in doubt, since its d orbitals have several states. In our tests in HSE06, a ferromagnet of lower symmetry lay 0.05 eV per atom below the cubic one that was compared.", "HSEsol keeps HSE06's screening length, which HSE06's authors chose partly by its agreement with 13 solids' measured band gaps."]}, "notes": ["HSEsol began from r²SCAN's result, and ran on a coarser k-mesh. Its energy is corrected to the usual mesh by the change that r²SCAN shows between the two, which in a metal leaves it uncertain by 5 to 20 meV per atom.", "Elemental Ni's magnetic order and energy are in doubt, since its d orbitals have several states. In our tests in HSE06, a ferromagnet of lower symmetry lay 0.05 eV per atom below the cubic one that was compared."], "values": {"volume_Å3_per_atom": 29.53, "density_g_per_cm3": 6.68, "formation_energy_eV_per_atom": -0.177, "band_gap_eV": 0.0, "magnetic_order": "none"}, "structure": {"cell": {"a": 7.047, "b": 10.153, "c": 6.603}, "sites": [["La", "4c", 0.0374, 0.25, 0.1446], ["La", "8d", 0.1666, 0.0691, 0.6752], ["Ni", "4c", 0.3802, 0.25, 0.9283]], "relaxed_in": "HSEsol", "starting_structure": "a calculated one from the Materials Project", "before_relaxation": {"space_group": "Pnma", "cell": {"a": 7.111, "b": 10.253, "c": 6.682}, "sites": [["La", "4c", 0.0423, 0.25, 0.1447], ["La", "8d", 0.1628, 0.0697, 0.6754], ["Ni", "4c", 0.3789, 0.25, 0.9331]]}}, "notes_on_the_results": {"notes": ["Relaxed La₃Ni: space group Pnma, 16 atoms in the primitive cell, 29.53 Å³ per atom, 6.68 g/cm³", "Neighbours: La1 has 2 Ni at 2.81 and 3.03 Å (142° apart) and 10 La at 3.72 to 3.86 Å. La2 has 3 Ni (1 at 2.81, 1 at 2.90 and 1 at 3.64 Å, the nearest two 96° apart) and 10 La at 3.58 to 3.86 Å. Ni has 8 La (6 at 2.81 to 3.03 and 2 at 3.64 Å).", "Formation energy: −0.177 eV per atom, from double hcp La (space group P6_3/mmc) and ferromagnetic fcc Ni (space group Fm-3m).", "Magnetism: no moments. r²SCAN gives moments, which didn't survive in HSEsol. Weak ones can be lost as a run starts, so that isn't certain.", "r²SCAN had relaxed the crystal to 30.50 Å³ per atom.", "Band gap (HSEsol): none, so it is a metal."]}, "run_times": {"this_calculation": ["r²SCAN single point, 10 runs (16 atoms): from 13 s (24 k-points) to 9.4 min (72 k-points, spin-polarised, light settings) on 4 vCPUs, summing to 23 min.", "r²SCAN single point, 6 runs (16 atoms): from 26 s (72 k-points, spin-polarised, light settings) to 76 s (200 k-points, spin-polarised) on 16 vCPUs, summing to 5.1 min.", "r²SCAN relaxation, 2 runs (16 atoms, 90 k-points): 36 s (6 steps) and 3.4 min (spin-polarised, 12 steps) on 16 vCPUs (AMD EPYC).", "HSEsol single point, 3 runs (16 atoms, 24 k-points): from 3.7 min to 17 min (spin-polarised) on 16 vCPUs, summing to 27 min.", "HSEsol relaxation (16 atoms, 24 k-points, 10 steps): 31 min on 16 vCPUs (Intel Xeon).", "Together these used 19 vCPU-hours."]}}